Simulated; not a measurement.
{"series": "Loss of py from M(OMe)4(py) as a neutral molecule, in the gas", "what_changes": "the central atom, M", "about": "These values are gathered from the members' own records, and the series may have further members that aren't given here. A pair of members is compared in the methods that have both. The methods disagree on it if two put it in opposite orders, each by more than any stated margin, and it's otherwise too close to tell if one is within that margin. Signs are counted likewise. A percentage is null where the mean size is within the margin. Agreement between methods doesn't show that they're right.", "quantities": [{"quantity": "the reaction's enthalpy at 298 K, in kJ/mol", "methods_and_checks": ["Single points, in Gaussian bases, on PBE0-D3(BJ) structures, with shared vibrational and spin–orbit terms. CCSD(T) is in a triple-zeta basis, with MP2's correction to quadruple zeta. A member may never have been made. The check that follows covers only the members that are marked as within it. On 25 measured binding enthalpies of neutral ligands (mostly CO on transition metals, and amines and ethers on group 13), ωB97M-V is off by a mean of 13 kJ/mol (12%), and misses the marks that were set beforehand."], "members": [{"member": "Ti(OMe)4(py)", "ωB97M-V": 52.3, "PBE0-D3(BJ)": 47.6, "r²SCAN-D4": 52.2, "ωB97M(2)": 55.8, "CCSD(T)": 60.8}, {"member": "Zr(OMe)4(py)", "ωB97M-V": 62.0, "PBE0-D3(BJ)": 57.5, "r²SCAN-D4": 62.5, "ωB97M(2)": 62.6, "CCSD(T)": 64.5}, {"member": "Hf(OMe)4(py)", "ωB97M-V": 66.7, "PBE0-D3(BJ)": 61.1, "r²SCAN-D4": 65.6, "ωB97M(2)": 68.7, "CCSD(T)": 66.8}], "agreement": {"margin": 4.0, "all methods": {"on_each_member's_sign": {"agree": 3, "disagree": 0}, "on_each_pair's_order": {"agree": 1, "disagree": 0, "too_close_to_tell": 2}}, "PBE0-D3(BJ) against ωB97M-V": {"on_each_member's_sign": {"agree": 3, "disagree": 0}, "on_each_pair's_order": {"agree": 2, "disagree": 0, "too_close_to_tell": 1}, "mean_difference": -4.93, "mean_absolute_difference_as_percent_of_the_mean_size": 8.2, "mean_absolute_difference_in_changes_between_members_as_percent_of_their_mean_size": 7.6}, "r²SCAN-D4 against ωB97M-V": {"on_each_member's_sign": {"agree": 3, "disagree": 0}, "on_each_pair's_order": {"agree": 2, "disagree": 0, "too_close_to_tell": 1}, "mean_difference": -0.233, "mean_absolute_difference_as_percent_of_the_mean_size": 0.9, "mean_absolute_difference_in_changes_between_members_as_percent_of_their_mean_size": 11.1}, "ωB97M(2) against ωB97M-V": {"on_each_member's_sign": {"agree": 3, "disagree": 0}, "on_each_pair's_order": {"agree": 3, "disagree": 0}, "mean_difference": 2.03, "mean_absolute_difference_as_percent_of_the_mean_size": 3.4, "mean_absolute_difference_in_changes_between_members_as_percent_of_their_mean_size": 20.1}, "CCSD(T) against ωB97M-V": {"on_each_member's_sign": {"agree": 3, "disagree": 0}, "on_each_pair's_order": {"agree": 1, "disagree": 0, "too_close_to_tell": 2}, "mean_difference": 3.7, "mean_absolute_difference_as_percent_of_the_mean_size": 6.1, "mean_absolute_difference_in_changes_between_members_as_percent_of_their_mean_size": 58.3}}}, {"quantity": "the length of the bond that breaks, in Å", "methods_and_checks": ["Relaxed in PBE0-D3(BJ), in the DFT code. On 33 measured gas-phase bond lengths, PBE0-D3(BJ) is off by a mean of 0.009 Å (0.5%), and passes the marks that were set beforehand."], "members": [{"member": "Ti(OMe)4(py)", "PBE0-D3(BJ)": 2.362}, {"member": "Zr(OMe)4(py)", "PBE0-D3(BJ)": 2.492}, {"member": "Hf(OMe)4(py)", "PBE0-D3(BJ)": 2.445}]}]}